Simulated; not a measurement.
{"formula": "BiSbSeBr", "space_group": "R-3m", "property": "spin–orbit splittings at the band edges", "method": {"name": "r²SCAN with spin–orbit coupling", "program": "dft", "known_error": "In our tests on 11 semiconductors with no atom heavier than tellurium, r²SCAN's split-off energies were typically 5% under the measured ones (in Carrier and Wei, arXiv:cond-mat/0403409), while its gaps are usually too narrow, and its spin splittings have had only one test against measurement (Sakano et al., arXiv:1205.3005)."}, "notes": ["The bands, and so the gap, were made self-consistent with spin–orbit coupling, with no atom moved.", "The remaining notes are on the crystal's structure and ground state.", "Without spin–orbit coupling, the gap in r²SCAN+rVV10 of a compound of Pb, Bi or Po can be far wider than the real one, as it is in PbTe and Bi₂Te₃.", "With spin–orbit coupling a gap in r²SCAN+rVV10 is usually too narrow, so it needn't be nearer the real one than the gap without."], "values": {"r²SCAN_gap_without_the_coupling_eV": 0.34, "r²SCAN_gap_with_the_coupling_eV": 0.0}, "structure": {"cell": {"a": 4.136, "c": 52.639}, "sites": [["Bi", "6c", 0, 0, 0.0565], ["Sb", "6c", 0, 0, 0.1818], ["Se", "6c", 0, 0, 0.3061], ["Br", "6c", 0, 0, 0.4263]], "relaxed_in": "r²SCAN+rVV10", "starting_structure": "a calculated one, made by putting other elements into a structure from the Materials Project or the Crystallography Open Database and relaxing it with the learned potential PET-OMat"}, "ground_state": {"method": "r²SCAN+rVV10", "program": "dft", "energy_above_hull_meV_per_atom": 24, "magnetic_order": "none"}, "notes_on_the_results": {"notes": ["With the coupling any gap is under 0.05 eV in this functional, so there are no band edges to tell of.", "The remaining notes are on the crystal's structure and ground state.", "Spin–orbit coupling takes the ground state's density of states at the Fermi level from 0.00 to 0.13 per eV per atom."]}, "run_times": {"this_property": ["r²SCAN single point, 2 runs (8 atoms): 4 s (49 k-points) and 5 s (196 k-points) on 4 vCPUs (Intel Xeon 6975P-C).", "r²SCAN single point with band energies, 3 runs (8 atoms, 121 k-points): from 7 s (bands at 26 k-points) to 10 s (bands at 64 k-points) on 4 vCPUs, summing to 24 s.", "r²SCAN+SOC single point with band energies (8 atoms, 100 k-points, with a search for the band edges over many further k-points): 29 s on 16 vCPUs (Intel Xeon).", "Together these used 9.9 vCPU-minutes."]}}